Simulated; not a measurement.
{"material": "amorphous TiO₂ on Ge", "family": "amorphous insulators on silicon, germanium and other cubic channels", "design": {"channel": "Ge", "host": "Ti", "guest": null, "share": 0.2, "nitrogen": 0}, "what": "one periodic stack of amorphous TiO₂ and Ge(001), with two interfaces", "formula": "Ti42Ge88O100", "method": "A stack is periodic, with two abrupt interfaces on Ge(001), and has no native oxide, interlayer, hydrogen or fixed charge. The insulator has just enough extra anions to take the electrons of the faces' cut bonds. The insulator was melted and quenched between the faces by the learned potential PET-MAD, with every mass set to 25 u, under restraints that keep the channel whole, its back bonds free of anions, the anions apart and the film unpolarised. Then r²SCAN relaxed it for up to about eight steps at one k-point, with the channel's inner planes held, and lined up the two sides by the potentials at their atoms. The insulator's edges are medians over 6 cells of the glass alone, which PET-MAD quenched and r²SCAN relaxed. They are from PBE0 with 1/ε∞ of exact exchange, in one snapshot of PET-MAD's zero-point and 300 K vibrations. The channel's edges are HSE06's at r²SCAN's lattice, with the valence edge raised as spin–orbit coupling raises r²SCAN's. The code is our DFT code, but for the channel's lattice and spin–orbit shift and the glass's ε∞, which are VASP's.", "check_against_measurements": {"summary": "This method failed its check, against internal photoemission from one group on 12 channels and photoemission from seven groups on silicon. Between channels, a change in the insulator's conduction edge over the channel's valence edge was 0.68 eV off (root mean square), where 0.5 was allowed and predicting no change gives 0.70. A change of insulator was 0.69 eV off for electrons, against 0.64, and 0.87 for holes, against 0.92. Without silica, both were about twice as far off as predicting no change. Against internal photoemission, the conduction edges of insulators other than silica lay 0.5 eV too low on silicon, on average, and 0.5 eV too high on germanium. Barriers for holes were 0.7 eV too high on average, and Al₂O₃'s and HfO₂'s on silicon 0.9 to 2.3 eV too high. Nine of the alloy channels weren't compared, SiGe among them. The channel's gap, which the barrier for electrons subtracts, is unchecked, as are the density, the permittivity and the bonds.", "properties": {}}, "caveats": ["The potential feels no long-range field, and it sets where the ions near the interface end up, and so the interface's dipole. Melting eight pairs again in r²SCAN moved their mean barriers by up to 0.7 eV, and the standard errors leave that out.", "A stack has a gap if r²SCAN gives it over 0.3 eV at its one k-point. The others are averaged in, and the mean is unsound if they are the majority.", "By our own rule, a cell is partly crystallised if its cations' strongest Bragg peak is over half a perfect crystal's. Glassy ones have 0.15 to 0.4 of it, and some lie between.", "The hybrid's gaps of these glasses can miss those of real films by about 2 eV either way. Silica's is 9.9 eV against a measured 8.9 (Afanas'ev and Stesmans, 2000)."], "this_stack": {"electron_barrier_ev": 1.026, "hole_barrier_ev": 3.016, "r2scan_gap_at_one_k_point_ev": 0.314}, "mean_of_all_stacks": {"electron_barrier_ev": 0.962, "hole_barrier_ev": 3.081, "percent_with_a_gap": 100.0}, "partly_crystallised": false, "strongest_bragg_peak_of_the_cations": 0.279, "mean_atom_of_the_channel_faces": {"bonds_to_insulator_anions": 2.0, "bonds_to_insulator_cations": 0.0, "bonds_along_the_face": 0.0, "share_with_under_four_bonds": 0.125}, "largest_force_left_ev_angstrom": 0.069, "quench_ps": 13.8, "structure_from_learned_potential": {"lattice_angstrom": [[11.361, 0.0, 0.0], [0.0, 11.361, 0.0], [0.0, 0.0, 32.159]], "sites_fractional": [["Ge", 0.0028, 0.0133, 0.4449], ["Ge", 0.2179, 0.2165, 0.4392], ["Ge", 0.021, 0.5297, 0.4486], ["Ge", 0.2229, 0.7542, 0.4411], ["Ge", 0.5189, 0.0069, 0.4332], ["Ge", 0.6996, 0.2267, 0.4273], ["Ge", 0.4782, 0.5629, 0.4632], ["Ge", 0.7217, 0.733, 0.4496], ["Ge", 0.1182, 0.3771, 0.4014], ["Ge", 0.3679, 0.1196, 0.3955], ["Ge", 0.11, 0.8851, 0.3959], ["Ge", 0.3688, 0.6316, 0.4005], ["Ge", 0.5944, 0.3998, 0.4025], ["Ge", 0.8725, 0.1281, 0.398], ["Ge", 0.6362, 0.8677, 0.3953], ["Ge", 0.8718, 0.6299, 0.4036], ["Ge", 0.9971, 0.2544, 0.3544], ["Ge", 0.247, 0.9946, 0.3522], ["Ge", 0.9937, 0.7478, 0.3548], ["Ge", 0.2489, 0.4981, 0.3561], ["Ge", 0.5, 0.2499, 0.3547], ["Ge", 0.7545, 0.9994, 0.3527], ["Ge", 0.4992, 0.7481, 0.3543], ["Ge", 0.7488, 0.497, 0.3571], ["Ge", 0.125, 0.125, 0.3091], ["Ge", 0.375, 0.375, 0.3091], ["Ge", 0.125, 0.625, 0.3091], ["Ge", 0.375, 0.875, 0.3091], ["Ge", 0.625, 0.125, 0.3091], ["Ge", 0.875, 0.375, 0.3091], ["Ge", 0.625, 0.625, 0.3091], ["Ge", 0.875, 0.875, 0.3091], ["Ge", 0.0, 0.0, 0.2649], ["Ge", 0.25, 0.25, 0.2649], ["Ge", 0.0, 0.5, 0.2649], ["Ge", 0.25, 0.75, 0.2649], ["Ge", 0.5, 0.0, 0.2649], ["Ge", 0.75, 0.25, 0.2649], ["Ge", 0.5, 0.5, 0.2649], ["Ge", 0.75, 0.75, 0.2649], ["Ge", 0.125, 0.375, 0.2208], ["Ge", 0.375, 0.125, 0.2208], ["Ge", 0.125, 0.875, 0.2208], ["Ge", 0.375, 0.625, 0.2208], ["Ge", 0.625, 0.375, 0.2208], ["Ge", 0.875, 0.125, 0.2208], ["Ge", 0.625, 0.875, 0.2208], ["Ge", 0.875, 0.625, 0.2208], ["Ge", 0.0, 0.25, 0.1766], ["Ge", 0.25, 0.0, 0.1766], ["Ge", 0.0, 0.75, 0.1766], ["Ge", 0.25, 0.5, 0.1766], ["Ge", 0.5, 0.25, 0.1766], ["Ge", 0.75, 0.0, 0.1766], ["Ge", 0.5, 0.75, 0.1766], ["Ge", 0.75, 0.5, 0.1766], ["Ge", 0.125, 0.125, 0.1325], ["Ge", 0.375, 0.375, 0.1325], ["Ge", 0.125, 0.625, 0.1325], ["Ge", 0.375, 0.875, 0.1325], ["Ge", 0.625, 0.125, 0.1325], ["Ge", 0.875, 0.375, 0.1325], ["Ge", 0.625, 0.625, 0.1325], ["Ge", 0.875, 0.875, 0.1325], ["Ge", 0.9998, 0.0044, 0.0859], ["Ge", 0.2439, 0.2564, 0.0867], ["Ge", 0.0087, 0.4966, 0.0861], ["Ge", 0.2517, 0.7546, 0.0872], ["Ge", 0.4917, 0.0028, 0.0864], ["Ge", 0.7499, 0.2538, 0.0867], ["Ge", 0.4987, 0.5021, 0.0881], ["Ge", 0.7518, 0.7529, 0.0898], ["Ge", 0.1257, 0.3731, 0.0358], ["Ge", 0.356, 0.1261, 0.0405], ["Ge", 0.1417, 0.8934, 0.0411], ["Ge", 0.3821, 0.6339, 0.0443], ["Ge", 0.6223, 0.3796, 0.043], ["Ge", 0.8811, 0.138, 0.0411], ["Ge", 0.6314, 0.8804, 0.0472], ["Ge", 0.8815, 0.6317, 0.0461], ["Ge", 0.9823, 0.2449, 0.9809], ["Ge", 0.2092, 0.042, 0.9844], ["Ge", 0.0098, 0.7644, 0.0054], ["Ge", 0.282, 0.5048, 0.9956], ["Ge", 0.5107, 0.2298, 0.0029], ["Ge", 0.7341, 0.0211, 0.0026], ["Ge", 0.5343, 0.738, 0.0032], ["Ge", 0.7365, 0.5299, 0.0039], ["O", 0.1113, 0.9668, 0.877], ["O", 0.2142, 0.3462, 0.7346], ["O", 0.6566, 0.3397, 0.7324], ["O", 0.5241, 0.773, 0.5517], ["O", 0.4052, 0.2473, 0.5579], ["O", 0.2582, 0.482, 0.5317], ["Ti", 0.6089, 0.0877, 0.7689], ["Ti", 0.5961, 0.3613, 0.7856], ["Ti", 0.0545, 0.4029, 0.74], ["O", 0.0383, 0.4348, 0.6805], ["O", 0.2769, 0.8849, 0.8239], ["O", 0.4264, 0.3745, 0.7563], ["O", 0.0909, 0.6515, 0.5549], ["Ti", 0.0952, 0.4127, 0.6278], ["O", 0.5572, 0.5302, 0.6803], ["O", 0.0706, 0.3583, 0.956], ["O", 0.1146, 0.1179, 0.4611], ["Ti", 0.7415, 0.9913, 0.8956], ["O", 0.6594, 0.8557, 0.881], ["Ti", 0.0025, 0.8478, 0.9003], ["O", 0.9901, 0.6795, 0.718], ["O", 0.4847, 0.7697, 0.8245], ["Ti", 0.5015, 0.112, 0.8577], ["O", 0.3848, 0.349, 0.671], ["O", 0.9036, 0.988, 0.8876], ["Ti", 0.2808, 0.9511, 0.8787], ["O", 0.9867, 0.8337, 0.7862], ["O", 0.6203, 0.1229, 0.9972], ["O", 0.794, 0.5479, 0.8772], ["O", 0.2721, 0.3444, 0.9069], ["O", 0.7862, 0.6633, 0.6735], ["O", 0.6297, 0.3926, 0.9173], ["O", 0.6434, 0.1124, 0.8839], ["O", 0.4676, 0.2379, 0.9505], ["O", 0.9903, 0.0774, 0.8045], ["O", 0.9971, 0.419, 0.5828], ["Ti", 0.68, 0.5704, 0.6487], ["O", 0.4543, 0.2756, 0.8696], ["Ti", 0.7275, 0.6886, 0.868], ["O", 0.3202, 0.1032, 0.8541], ["O", 0.7709, 0.9342, 0.816], ["O", 0.4977, 0.1004, 0.7257], ["Ti", 0.1562, 0.6628, 0.6144], ["O", 0.2877, 0.2775, 0.4825], ["Ti", 0.4854, 0.9373, 0.7078], ["O", 0.3988, 0.6526, 0.4996], ["Ti", 0.4542, 0.669, 0.597], ["O", 0.2201, 0.6054, 0.9577], ["O", 0.891, 0.9774, 0.7241], ["O", 0.8218, 0.628, 0.5595], ["Ti", 0.8957, 0.9624, 0.7801], ["O", 0.7275, 0.7813, 0.501], ["O", 0.1011, 0.7245, 0.8877], ["O", 0.332, 0.777, 0.894], ["O", 0.6255, 0.6085, 0.4569], ["O", 0.0053, 0.6096, 0.6295], ["Ti", 0.2379, 0.6367, 0.524], ["O", 0.8785, 0.2001, 0.858], ["O", 0.6121, 0.1216, 0.4545], ["Ti", 0.2917, 0.466, 0.7717], ["Ti", 0.7004, 0.7433, 0.5557], ["O", 0.4963, 0.8106, 0.9568], ["Ti", 0.466, 0.3725, 0.9212], ["O", 0.7054, 0.7094, 0.8136], ["O", 0.4395, 0.517, 0.6038], ["O", 0.1337, 0.5202, 0.8809], ["Ti", 0.2903, 0.2672, 0.8586], ["O", 0.4547, 0.9679, 0.8885], ["O", 0.3453, 0.9075, 0.6834], ["Ti", 0.0982, 0.369, 0.9017], ["Ti", 0.4151, 0.0966, 0.5774], ["O", 0.7818, 0.4414, 0.6535], ["Ti", 0.3012, 0.7528, 0.6962], ["Ti", 0.6678, 0.9736, 0.6222], ["Ti", 0.4085, 0.8407, 0.5161], ["O", 0.3247, 0.5776, 0.7103], ["O", 0.1259, 0.5269, 0.7644], ["O", 0.4074, 0.6956, 0.6505], ["Ti", 0.3396, 0.7788, 0.79], ["O", 0.9841, 0.3103, 0.7779], ["O", 0.7434, 0.353, 0.8092], ["Ti", 0.9067, 0.0768, 0.6808], ["O", 0.4086, 0.4541, 0.9684], ["Ti", 0.3557, 0.2689, 0.7162], ["Ti", 0.402, 0.5148, 0.6646], ["Ti", 0.958, 0.5516, 0.5529], ["Ti", 0.009, 0.1005, 0.8597], ["Ti", 0.1934, 0.1234, 0.652], ["O", 0.4837, 0.4312, 0.4927], ["O", 0.9485, 0.4175, 0.8852], ["O", 0.7891, 0.0537, 0.6442], ["O", 0.5836, 0.9103, 0.6648], ["Ti", 0.7922, 0.3594, 0.7031], ["O", 0.1524, 0.2671, 0.6311], ["O", 0.077, 0.119, 0.9691], ["O", 0.2972, 0.7077, 0.573], ["O", 0.8829, 0.4702, 0.7286], ["O", 0.2679, 0.3752, 0.817], ["O", 0.2207, 0.5213, 0.6282], ["O", 0.7663, 0.1327, 0.7727], ["O", 0.1446, 0.626, 0.4647], ["O", 0.2618, 0.9835, 0.9383], ["Ti", 0.3633, 0.3605, 0.5211], ["O", 0.9639, 0.501, 0.4983], ["O", 0.4759, 0.8996, 0.4705], ["O", 0.3342, 0.6125, 0.8027], ["O", 0.6234, 0.9203, 0.7514], ["O", 0.4267, 0.8063, 0.7423], ["O", 0.9341, 0.9279, 0.4791], ["O", 0.9889, 0.8283, 0.9566], ["O", 0.9878, 0.616, 0.8168], ["O", 0.5429, 0.004, 0.8152], ["O", 0.8839, 0.2305, 0.6965], ["O", 0.8596, 0.2632, 0.9455], ["O", 0.3805, 0.9783, 0.5412], ["Ti", 0.4952, 0.8121, 0.9014], ["O", 0.7348, 0.8691, 0.5859], ["O", 0.8837, 0.7476, 0.8816], ["Ti", 0.9245, 0.5825, 0.6809], ["O", 0.1791, 0.7558, 0.6584], ["O", 0.6273, 0.6518, 0.603], ["Ti", 0.4676, 0.6024, 0.8424], ["O", 0.5632, 0.0685, 0.5965], ["O", 0.5482, 0.2119, 0.8022], ["O", 0.5472, 0.4922, 0.8162], ["O", 0.8218, 0.4924, 0.9602], ["O", 0.3036, 0.0734, 0.6158], ["O", 0.2652, 0.143, 0.7015], ["Ti", 0.8556, 0.2419, 0.8042], ["Ti", 0.6318, 0.8549, 0.8045], ["O", 0.7493, 0.9727, 0.9509], ["O", 0.1149, 0.2262, 0.8698], ["O", 0.5699, 0.6595, 0.8871], ["Ti", 0.9736, 0.5914, 0.8689], ["O", 0.3746, 0.5429, 0.8847], ["O", 0.2056, 0.7556, 0.7512], ["Ti", 0.7954, 0.3971, 0.9166], ["Ti", 0.0561, 0.6985, 0.7679], ["Ti", 0.2427, 0.6317, 0.903], ["O", 0.2503, 0.8055, 0.4933], ["O", 0.6426, 0.6399, 0.9833], ["O", 0.051, 0.0522, 0.6586]]}, "structure_after_r2scan": {"lattice_angstrom": [[11.361, 0.0, 0.0], [0.0, 11.361, 0.0], [0.0, 0.0, 32.159]], "sites_fractional": [["Ge", 0.9932, 0.0132, 0.4427], ["Ge", 0.2086, 0.2152, 0.4389], ["Ge", 0.0167, 0.5291, 0.446], ["Ge", 0.2129, 0.7562, 0.4393], ["Ge", 0.5136, 0.0087, 0.4314], ["Ge", 0.6875, 0.2309, 0.4242], ["Ge", 0.4697, 0.5666, 0.4623], ["Ge", 0.7143, 0.7334, 0.4476], ["Ge", 0.1158, 0.377, 0.4007], ["Ge", 0.3613, 0.1212, 0.3959], ["Ge", 0.1034, 0.8887, 0.3944], ["Ge", 0.363, 0.6374, 0.4006], ["Ge", 0.5861, 0.4045, 0.3998], ["Ge", 0.8653, 0.1323, 0.3981], ["Ge", 0.6321, 0.8706, 0.3943], ["Ge", 0.8671, 0.6307, 0.4031], ["Ge", 0.9952, 0.2527, 0.3537], ["Ge", 0.246, 0.9935, 0.3514], ["Ge", 0.9923, 0.7465, 0.3538], ["Ge", 0.2487, 0.4988, 0.3558], ["Ge", 0.4975, 0.2468, 0.354], ["Ge", 0.7537, 0.9999, 0.3519], ["Ge", 0.4976, 0.7481, 0.3535], ["Ge", 0.7467, 0.4954, 0.3559], ["Ge", 0.125, 0.125, 0.3091], ["Ge", 0.375, 0.375, 0.3091], ["Ge", 0.125, 0.625, 0.3091], ["Ge", 0.375, 0.875, 0.3091], ["Ge", 0.625, 0.125, 0.3091], ["Ge", 0.875, 0.375, 0.3091], ["Ge", 0.625, 0.625, 0.3091], ["Ge", 0.875, 0.875, 0.3091], ["Ge", 0.0, 0.0, 0.2649], ["Ge", 0.25, 0.25, 0.2649], ["Ge", 0.0, 0.5, 0.2649], ["Ge", 0.25, 0.75, 0.2649], ["Ge", 0.5, 0.0, 0.2649], ["Ge", 0.75, 0.25, 0.2649], ["Ge", 0.5, 0.5, 0.2649], ["Ge", 0.75, 0.75, 0.2649], ["Ge", 0.125, 0.375, 0.2208], ["Ge", 0.375, 0.125, 0.2208], ["Ge", 0.125, 0.875, 0.2208], ["Ge", 0.375, 0.625, 0.2208], ["Ge", 0.625, 0.375, 0.2208], ["Ge", 0.875, 0.125, 0.2208], ["Ge", 0.625, 0.875, 0.2208], ["Ge", 0.875, 0.625, 0.2208], ["Ge", 0.0, 0.25, 0.1766], ["Ge", 0.25, 0.0, 0.1766], ["Ge", 0.0, 0.75, 0.1766], ["Ge", 0.25, 0.5, 0.1766], ["Ge", 0.5, 0.25, 0.1766], ["Ge", 0.75, 0.0, 0.1766], ["Ge", 0.5, 0.75, 0.1766], ["Ge", 0.75, 0.5, 0.1766], ["Ge", 0.125, 0.125, 0.1325], ["Ge", 0.375, 0.375, 0.1325], ["Ge", 0.125, 0.625, 0.1325], ["Ge", 0.375, 0.875, 0.1325], ["Ge", 0.625, 0.125, 0.1325], ["Ge", 0.875, 0.375, 0.1325], ["Ge", 0.625, 0.625, 0.1325], ["Ge", 0.875, 0.875, 0.1325], ["Ge", 0.9989, 0.0032, 0.0872], ["Ge", 0.2448, 0.2536, 0.0868], ["Ge", 0.0093, 0.4961, 0.0868], ["Ge", 0.2527, 0.752, 0.0876], ["Ge", 0.4915, 0.0008, 0.0874], ["Ge", 0.7508, 0.2508, 0.087], ["Ge", 0.4996, 0.5, 0.0885], ["Ge", 0.7513, 0.753, 0.0906], ["Ge", 0.1236, 0.3696, 0.0367], ["Ge", 0.3564, 0.1201, 0.0408], ["Ge", 0.1392, 0.8896, 0.0421], ["Ge", 0.3794, 0.6276, 0.0442], ["Ge", 0.6207, 0.3748, 0.043], ["Ge", 0.8812, 0.1324, 0.0414], ["Ge", 0.6264, 0.8758, 0.0478], ["Ge", 0.8757, 0.6256, 0.0468], ["Ge", 0.9914, 0.2432, 0.9852], ["Ge", 0.2102, 0.0315, 0.986], ["Ge", 0.999, 0.7663, 0.0085], ["Ge", 0.2809, 0.4946, 0.9962], ["Ge", 0.5122, 0.2212, 0.0042], ["Ge", 0.7318, 0.0159, 0.0052], ["Ge", 0.5316, 0.7313, 0.0047], ["Ge", 0.7319, 0.5247, 0.0045], ["O", 0.1039, 0.954, 0.8771], ["O", 0.1935, 0.3486, 0.7322], ["O", 0.6412, 0.3367, 0.7313], ["O", 0.5148, 0.7803, 0.5511], ["O", 0.4018, 0.249, 0.5576], ["O", 0.2495, 0.4829, 0.5297], ["Ti", 0.6054, 0.0663, 0.7688], ["Ti", 0.5825, 0.3452, 0.785], ["Ti", 0.0322, 0.4052, 0.7405], ["O", 0.0209, 0.4376, 0.6802], ["O", 0.2738, 0.8709, 0.8247], ["O", 0.4078, 0.3649, 0.7555], ["O", 0.0782, 0.651, 0.5535], ["Ti", 0.0813, 0.417, 0.6276], ["O", 0.5472, 0.5311, 0.678], ["O", 0.0732, 0.354, 0.955], ["O", 0.1052, 0.1162, 0.4601], ["Ti", 0.7348, 0.978, 0.8993], ["O", 0.6548, 0.8429, 0.8824], ["Ti", 0.996, 0.8374, 0.9019], ["O", 0.9798, 0.672, 0.7195], ["O", 0.4787, 0.7526, 0.8231], ["Ti", 0.4968, 0.0963, 0.857], ["O", 0.3682, 0.3577, 0.6669], ["O", 0.8958, 0.9769, 0.8888], ["Ti", 0.2751, 0.9372, 0.8799], ["O", 0.9842, 0.83, 0.7856], ["O", 0.6291, 0.1255, 0.9945], ["O", 0.7893, 0.5357, 0.8794], ["O", 0.2692, 0.3308, 0.9069], ["O", 0.7723, 0.6691, 0.6739], ["O", 0.6283, 0.3758, 0.9198], ["O", 0.638, 0.0971, 0.8841], ["O", 0.4605, 0.2237, 0.952], ["O", 0.9824, 0.0699, 0.805], ["O", 0.9837, 0.425, 0.5829], ["Ti", 0.6693, 0.5766, 0.6472], ["O", 0.4517, 0.2613, 0.8698], ["Ti", 0.7206, 0.6748, 0.8711], ["O", 0.3171, 0.0888, 0.855], ["O", 0.77, 0.9158, 0.8149], ["O", 0.5105, 0.0719, 0.723], ["Ti", 0.1415, 0.6682, 0.6128], ["O", 0.276, 0.2721, 0.4838], ["Ti", 0.4902, 0.9153, 0.7062], ["O", 0.392, 0.6538, 0.5006], ["Ti", 0.4428, 0.6731, 0.594], ["O", 0.2173, 0.5954, 0.9584], ["O", 0.8841, 0.9753, 0.7227], ["O", 0.8135, 0.6291, 0.5567], ["Ti", 0.8897, 0.956, 0.779], ["O", 0.7183, 0.784, 0.4992], ["O", 0.0944, 0.7144, 0.8898], ["O", 0.3265, 0.7668, 0.8957], ["O", 0.6185, 0.6093, 0.457], ["O", 0.9914, 0.6175, 0.6309], ["Ti", 0.229, 0.6375, 0.5222], ["O", 0.8715, 0.19, 0.8588], ["O", 0.6064, 0.1238, 0.4525], ["Ti", 0.2748, 0.4548, 0.7751], ["Ti", 0.6923, 0.7453, 0.5533], ["O", 0.4917, 0.805, 0.9583], ["Ti", 0.465, 0.3559, 0.9225], ["O", 0.6995, 0.6906, 0.8167], ["O", 0.4266, 0.5202, 0.6006], ["O", 0.127, 0.5104, 0.8811], ["Ti", 0.287, 0.2524, 0.86], ["O", 0.4505, 0.9541, 0.8882], ["O", 0.3464, 0.9032, 0.6836], ["Ti", 0.093, 0.358, 0.9011], ["Ti", 0.4038, 0.097, 0.576], ["O", 0.7751, 0.4504, 0.6536], ["Ti", 0.2906, 0.7496, 0.6953], ["Ti", 0.659, 0.9674, 0.6211], ["Ti", 0.4011, 0.8437, 0.5135], ["O", 0.3116, 0.5823, 0.7054], ["O", 0.1144, 0.5208, 0.7671], ["O", 0.3997, 0.7005, 0.6472], ["Ti", 0.3331, 0.7662, 0.7892], ["O", 0.9716, 0.3048, 0.7779], ["O", 0.7296, 0.3365, 0.8086], ["Ti", 0.8941, 0.0776, 0.6802], ["O", 0.4053, 0.4436, 0.9677], ["Ti", 0.3299, 0.2814, 0.7123], ["Ti", 0.3925, 0.5198, 0.6604], ["Ti", 0.9481, 0.5508, 0.549], ["Ti", 0.0015, 0.0889, 0.8605], ["Ti", 0.1821, 0.126, 0.6495], ["O", 0.4703, 0.4307, 0.4898], ["O", 0.9428, 0.4057, 0.8854], ["O", 0.7766, 0.053, 0.6439], ["O", 0.5876, 0.8859, 0.6624], ["Ti", 0.7769, 0.3613, 0.7026], ["O", 0.1429, 0.2724, 0.6311], ["O", 0.0846, 0.1172, 0.9719], ["O", 0.2827, 0.7091, 0.5723], ["O", 0.8671, 0.4677, 0.7301], ["O", 0.2535, 0.3606, 0.8182], ["O", 0.2049, 0.5259, 0.6262], ["O", 0.7613, 0.1172, 0.7741], ["O", 0.1384, 0.6264, 0.4634], ["O", 0.2576, 0.9734, 0.9386], ["Ti", 0.3543, 0.3594, 0.5197], ["O", 0.9584, 0.4963, 0.4955], ["O", 0.4732, 0.8995, 0.4689], ["O", 0.3259, 0.5991, 0.8023], ["O", 0.623, 0.8953, 0.7522], ["O", 0.4193, 0.7905, 0.7414], ["O", 0.9279, 0.9192, 0.4752], ["O", 0.9831, 0.8228, 0.9586], ["O", 0.9779, 0.6115, 0.8184], ["O", 0.5411, 0.9857, 0.8154], ["O", 0.8675, 0.2314, 0.6971], ["O", 0.8652, 0.2583, 0.9493], ["O", 0.3733, 0.984, 0.538], ["Ti", 0.4896, 0.7998, 0.9033], ["O", 0.7308, 0.8705, 0.5837], ["O", 0.8772, 0.7361, 0.8844], ["Ti", 0.9093, 0.5842, 0.6797], ["O", 0.1701, 0.7594, 0.6569], ["O", 0.6181, 0.6503, 0.5999], ["Ti", 0.4615, 0.59, 0.8424], ["O", 0.5462, 0.061, 0.5989], ["O", 0.5366, 0.1931, 0.8001], ["O", 0.5349, 0.4744, 0.8165], ["O", 0.8191, 0.4871, 0.9612], ["O", 0.2833, 0.0717, 0.6113], ["O", 0.2649, 0.1418, 0.6974], ["Ti", 0.8467, 0.2303, 0.8049], ["Ti", 0.63, 0.8371, 0.8055], ["O", 0.7456, 0.9577, 0.954], ["O", 0.1096, 0.2114, 0.8706], ["O", 0.5604, 0.6474, 0.8883], ["Ti", 0.9667, 0.5819, 0.8703], ["O", 0.3646, 0.5339, 0.8838], ["O", 0.1973, 0.748, 0.7513], ["Ti", 0.7954, 0.3839, 0.9196], ["Ti", 0.0487, 0.6922, 0.7685], ["Ti", 0.2357, 0.6209, 0.9039], ["O", 0.2434, 0.8066, 0.4916], ["O", 0.6372, 0.633, 0.9834], ["O", 0.0386, 0.0579, 0.6577]]}, "definitions": "The barrier for holes is the channel's valence edge less the insulator's, and that for electrons is the insulator's conduction edge less the channel's. By our own rule, the glass's valence edge passes over one filled level for every 20 anions, which in oxides usually puts it 0.2 to 0.7 eV under the highest, and with nitrogen can put it further. Its conduction edge passes over up to as many empty levels that are spread over fewer than ten atoms.", "run_times": ["r²SCAN and HSE06 on the channel's crystal in our DFT code (8 atoms): 44 s on 16 vCPUs (Intel Xeon).", "melt, quench and vibrations of the glass with PET-MAD, 6 runs (105 atoms): 1,273 to 3,228 s each on 4 vCPUs (AMD EPYC, Intel Xeon).", "r²SCAN relaxation of the glass in our DFT code, 6 runs (105 atoms): 143 to 1,404 s each on 16 vCPUs (AMD EPYC, Intel Xeon).", "levels of the glass in our DFT code, once with HSE06 and twice with dielectric-dependent PBE0, 6 runs (105 atoms): 282 to 732 s each on 16 vCPUs (AMD EPYC).", "melt and quench of the insulator on the channel with PET-MAD, 10 runs (230 atoms): 546 to 1,151 s each on 16 vCPUs (AMD EPYC, Intel Xeon).", "r²SCAN relaxation of the stack in our DFT code, 10 runs (230 atoms): 224 to 449 s each on 16 vCPUs (AMD EPYC, Intel Xeon)."]}